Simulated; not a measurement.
{"formula": "Ca6RhSb2", "space_group": "P-62m", "property": "magnetic ground state among collinear orders", "method": {"name": "r²SCAN+rVV10", "program": "dft", "known_error": "On metals with no moment on V to Ni or in an f shell in our tests, it told rightly whether a magnet has a net moment or is an antiferromagnet in 4 of 7, gave moments to 7 of 18 that have no magnetic order, and made weak magnets' moments several times too large. Its competing phases and elements may have used any of our builds. Put on one zero, their energies agreed within 0.13 meV per atom in nine of ten, but about one magnetic run in fifty ended in another state."}, "notes": ["The moments are spins alone, and a site's is that within a sphere whose radius is about 0.4 of its atom's shortest bond.", "A label such as Ca1 counts that element's sites, in the structure's order.", "The values with spin–orbit coupling rest on a further run, with no atom moved and the spins started along c. All the others leave it out.", "r²SCAN+rVV10 can give a metal moments that are too large, or that the real one lacks, and can choose the wrong order."], "caution": "Some of these results are doubtful; see the notes after them.", "values": {"magnetic_order": "ferromagnetic", "kind_of_order_is_decided_in_this_method": true, "net_moment_μB_per_formula_unit": 1.7, "magnetisation_T": 0.076, "site_moments_μB": {"Ca1": 0.1, "Ca2": 0.07, "Rh": -0.2, "Sb": 0.04}, "spin_polarisation_at_fermi_level_percent": -68, "with_spin_orbit": {"sizes_of_spin_moments_μB": {"Rh": 0.18}, "net_spin_moment_μB_per_formula_unit": 1.57}, "without_it_on_the_same_k_points": {"sizes_of_spin_moments_μB": {"Rh": 0.18}, "net_spin_moment_μB_per_formula_unit": 1.57}, "list_of_orders": [{"order": "parallel spins", "energy_meV_per_magnetic_atom": 0}, {"order": "spins opposed in all of the Rh–Rh pairs at 4.48 Å and 2/3 at 8.21 Å", "energy_meV_per_magnetic_atom": 7.7}, {"order": "spins opposed in all of the Rh–Rh pairs at 4.48 Å and none at 8.21 Å", "energy_meV_per_magnetic_atom": 7.7}, {"order": "spins opposed in none of the Rh–Rh pairs at 4.48 Å and 2/3 at 8.21 Å", "energy_meV_per_magnetic_atom": 8.1}]}, "structure": {"cell": {"a": 8.207, "c": 4.481}, "sites": [["Ca", "3f", 0.406, 0, 0], ["Ca", "3g", 0.7589, 0, 0.5], ["Rh", "1a", 0, 0, 0], ["Sb", "2d", "1/3", "2/3", 0.5]], "relaxed_in": "r²SCAN+rVV10", "starting_structure": "a calculated one from the Alexandria database"}, "ground_state": {"method": "r²SCAN+rVV10", "program": "dft", "energy_above_hull_meV_per_atom": 38}, "notes_on_the_results": {"notes": ["By their coarse meshes of k-points, the list's energies can be several meV off.", "The polarisation is averaged over about 0.1 eV, and is negative since it favours the minority spin.", "This is the lowest state found from five collinear starts. The list's distances and energies, per Rh, are from rougher runs with fewer k-points, on the structure relaxed from parallel spins. With the full k-points, and relaxed only where that promised a gain, the best other state (spins opposed in all of the pairs at 4.48 Å and none at 8.21 Å) lies 9.2 meV per Rh higher. Most of the moment lies outside the spheres of the atoms that count as magnetic, so these energies aren't couplings between those atoms' spins. The list leaves out the state without moments, which lies at +133."]}}